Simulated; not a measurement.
{"formula": "Cs2KAlP2", "space_group": "Ibam", "property": "band gap", "method": {"name": "HSE06, without phonons or spin–orbit coupling, but for the values that name the coupling", "program": "dft", "known_error": "In our tests on 150 semiconductors to which it gave 1 to 4 eV, HSE06 missed the measured gap by 0.3 eV on average, and was up to about 1 eV too narrow in ionic ones."}, "notes": ["Coordinates of k are in the reciprocal axes of the conventional cell."], "values": {"band_gap_eV": 1.89, "gap_type": "direct", "valence_top_at": "Γ", "conduction_bottom_at": "Γ", "least_direct_gap_eV": 1.89, "band_gap_with_spin_orbit_eV": 1.89}, "structure": {"cell": {"a": 7.417, "b": 15.579, "c": 6.519}, "sites": [["Cs", "8j", 0.247, 0.3226, 0], ["K", "4a", 0, 0, 0.25], ["Al", "4b", 0.5, 0, 0.25], ["P", "8j", 0.1753, 0.5825, 0]], "relaxed_in": "r²SCAN+rVV10", "starting_structure": "a calculated one from the Alexandria database"}, "ground_state": {"method": "r²SCAN+rVV10", "program": "dft", "energy_above_hull_meV_per_atom": 0, "band_gap_eV": 1.52, "magnetic_order": "none"}, "notes_on_the_results": {"notes": ["The valence bands are as high at a point near k = (0, 0.36, 0), to within 0.01 eV.", "Spin–orbit coupling doesn't change the gap in r²SCAN on this structure, and so is taken not to change HSE06's."]}, "run_times": {"this_property": ["HSE06 single point with band energies (12 atoms, 32 k-points, bands at 5 k-points): 19 s on 16 vCPUs (AMD EPYC).", "r²SCAN single point, 2 runs (12 atoms): 10 s (32 k-points) and 13 s (120 k-points) on 4 vCPUs (Intel Xeon).", "r²SCAN single point with band energies (12 atoms, 32 k-points, bands at 60 k-points): 8 s on 16 vCPUs (AMD EPYC).", "r²SCAN single point with band energies (12 atoms, 32 k-points, bands at 9 k-points): 13 s on 4 vCPUs (Intel Xeon).", "r²SCAN+SOC single point with band energies (12 atoms, 32 k-points, with a search for the band edges over many further k-points): 11 s on 16 vCPUs (AMD EPYC).", "Together these used 13 vCPU-minutes.", "Of these, the runs added for a study of the band edges with spin–orbit coupling (methods run: r²SCAN, r²SCAN+SOC) used 7.5 vCPU-minutes.", "A calculation may also rest on runs that weren't added for it."]}}